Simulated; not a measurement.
{"formula": "K2Mn2(SO4)3", "space_group": "P2_13", "property": "magnetic ground state among collinear orders", "method": {"name": "r²SCAN+U (U = 1.7 eV on Mn)", "program": "dft", "known_error": "On oxides and halides with a U in our tests, it told rightly whether a magnet has a net moment or is an antiferromagnet in 158 of 184, missed measured ordered moments by 0.3 μB on average, and gave an order to 10 of 11 that really have none. Its competing phases and elements may have used any of our builds. Put on one zero, their energies agreed within 0.13 meV per atom in nine of ten, but about one magnetic run in fifty ended in another state."}, "notes": ["The moments are spins alone, and a site's is that within a sphere whose radius is about 0.4 of its atom's shortest bond.", "A label such as Mn1 counts that element's sites, in the structure's order.", "In our tests on oxides of divalent Mn or Ni, the gap in r²SCAN with a U was mostly too narrow, by up to 1.8 eV."], "caution": "Some of these results are doubtful; see the notes after them.", "values": {"magnetic_order": "antiferromagnetic", "kind_of_order_is_decided_in_this_method": false, "net_moment_μB_per_formula_unit": 0.0, "site_moments_μB": {"Mn1": [4.27, -4.27], "Mn2": [4.31, -4.31]}, "list_of_orders": [{"order": "spins opposed in all of the Mn1–Mn2 pairs at 4.54 Å and 1/3 at 5.01 Å", "energy_meV_per_magnetic_atom": -3.0}, {"order": "the ground state's order (spins opposed in none of the Mn1–Mn2 pairs at 4.54 Å and 2/3 at 5.01 Å)", "energy_meV_per_magnetic_atom": -3.0}, {"order": "spins opposed in half of the Mn1–Mn2 pairs at 4.54 Å and 2/3 at 5.01 Å", "energy_meV_per_magnetic_atom": -2.9}, {"order": "spins opposed in half of the Mn1–Mn2 pairs at 4.54 Å and half at 5.01 Å", "energy_meV_per_magnetic_atom": -2.9}, {"order": "parallel spins", "energy_meV_per_magnetic_atom": 0}]}, "structure": {"cell": {"a": 10.145}, "sites": [["K", "4a", 0.0519, 0.0519, 0.0519], ["K", "4a", 0.8155, 0.8155, 0.8155], ["Mn", "4a", 0.333, 0.333, 0.333], ["Mn", "4a", 0.5912, 0.5912, 0.5912], ["S", "12b", 0.0152, 0.2225, 0.3761], ["O", "12b", -0.0008, 0.0854, 0.3276], ["O", "12b", 0.0031, 0.0639, 0.7434], ["O", "12b", 0.0348, 0.8147, 0.2247], ["O", "12b", 0.0926, 0.8455, 0.7486]], "relaxed_in": "r²SCAN+U (U = 1.7 eV on Mn)", "starting_structure": "a measured one from the Crystallography Open Database"}, "ground_state": {"method": "r²SCAN+U", "program": "dft", "energy_above_hull_meV_per_atom": 0}, "notes_on_the_results": {"notes": ["By their coarse meshes of k-points, the list's energies can be several meV off.", "The magnetic order is undecided, since the lowest states are too close to rank with confidence. One of them has a net moment of 2.5 μB per formula unit, and the values are for another. Spins are parallel out to 4.54 Å, and opposed in 2/3 of the Mn1–Mn2 pairs at 5.01 Å and in 2/3 of the Mn2–Mn2 pairs at 6.29 Å.", "This is the lowest state found from 22 collinear starts. The list's distances and energies, per Mn, are from rougher runs with fewer k-points, on the structure relaxed from parallel spins. With the full k-points, and relaxed only where that promised a gain, this state lies 3.0 meV per Mn below parallel spins. Relaxing this order promised next to no gain, so its structure is the one to which the parallel start relaxed. The list leaves out further states, from −2.8 up."]}}